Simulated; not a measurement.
{"formula": "SnTeSe", "space_group": "C2/m", "property": "phonon spectrum", "method": {"name": "harmonic phonons by finite displacements in r²SCAN+rVV10", "program": "The DFT code for the forces and phonopy 4.13 for the interpolation, with our own scripts for the force constants and sums", "known_error": "In our tests on crystals that r²SCAN makes metals without moments, the entropy at 298 K was typically 2% from the measured one and at worst 13% too low (13 crystals), the highest optical frequency at Γ, without any longitudinal shift, typically 4% and at worst 14% (14), and the zone's boundary wasn't tested."}, "notes": ["The force constants are from frozen waves at 6 distinct wavevectors, on a superlattice that is at least 7 Å across. The softest waves were calculated again with more k-points.", "The electrons are smeared by 0.15 eV, which weakens any anomaly that comes from the Fermi surface.", "The sums over the modes are given whether or not the crystal survives to each temperature, and leave out anharmonicity, thermal expansion and the electrons' part.", "The k-points can move a metal's low modes far: in our tests a denser mesh raised one by half in one metal, and made a large imaginary one real in another.", "An instability that the Fermi surface causes between the calculated wavevectors could be missed, as could a weak one to a uniform strain.", "The Debye temperature is that of a Debye spectrum with the same mean frequency, and can lie far from the usual one, which rests on the sound waves.", "A negative frequency is an imaginary one.", "Wavevectors q are in the reciprocal axes of the conventional cell.", "The values leave out spin–orbit coupling."], "caution": "Some of these results are doubtful; see the notes after them.", "structure": {"cell": {"a": 14.709, "b": 3.996, "c": 6.862, "beta": 118.46}, "sites": [["Sn", "4i", 0.2519, 0, 0.2457], ["Te", "4i", 0.1119, 0, 0.4384], ["Se", "4i", 0.3684, 0, 0.0366]], "relaxed_in": "r²SCAN+rVV10", "starting_structure": "a calculated one from the Alexandria database"}, "values": {"has_imaginary_modes": false, "highest_frequency_cm-1": 226, "optical_frequencies_at_gamma_cm-1": [51, 55, 99, 102, 103, 108, 114, 125, 133, 134, 151, 153, 161, 195, 219], "frequencies_at_zone_boundary_cm-1": {"q = (1, 0, 0)": [21, 22, 32, 52, 58, 81, 88, 93, 107, 122, 132, 132, 138, 150, 154, 164, 197, 226], "q = (1, 0, 1/2)": [22, 28, 42, 48, 76, 84, 96, 105, 114, 127, 130, 139, 144, 149, 159, 179, 184, 191], "q = (0, 0, 1/2)": [34, 36, 45, 50, 80, 82, 82, 94, 119, 132, 135, 135, 140, 143, 164, 179, 189, 195], "q = (1/2, 1/2, 0)": [46, 46, 83, 86, 90, 93, 104, 107, 126, 126, 131, 135, 143, 145, 166, 168, 180, 181], "q = (1/2, 1/2, 1/2)": [49, 53, 58, 63, 78, 93, 105, 107, 118, 124, 133, 135, 150, 151, 156, 158, 196, 198]}, "dispersion_cm-1": {"(ζ, 0, 0)": {"ζ = 0": [0, 0, 0, 51, 55, 99, 102, 103, 108, 114, 125, 133, 134, 151, 153, 161, 195, 219], "ζ = 1/4*": [7, 8, 12, 51, 55, 96, 100, 101, 108, 115, 126, 134, 134, 151, 153, 162, 195, 220], "ζ = 1/2*": [14, 15, 22, 52, 56, 90, 95, 97, 107, 118, 129, 133, 136, 151, 153, 163, 196, 223], "ζ = 3/4*": [19, 20, 29, 52, 57, 84, 90, 94, 107, 121, 131, 133, 138, 150, 154, 163, 197, 225], "ζ = 1": [21, 22, 32, 52, 58, 81, 88, 93, 107, 122, 132, 132, 138, 150, 154, 164, 197, 226]}, "(0, ζ, 0)": {"ζ = 0": [0, 0, 0, 51, 55, 99, 102, 103, 108, 114, 125, 133, 134, 151, 153, 161, 195, 219], "ζ = 1/4*": [28, 43, 45, 67, 88, 96, 105, 107, 112, 119, 122, 137, 150, 152, 158, 159, 187, 197], "ζ = 1/2*": [45, 46, 84, 85, 90, 93, 104, 109, 124, 127, 131, 135, 143, 145, 166, 168, 180, 181], "ζ = 3/4*": [21, 37, 47, 67, 90, 94, 101, 110, 114, 122, 126, 139, 151, 152, 156, 158, 186, 201], "ζ = 1": [21, 22, 32, 52, 58, 81, 88, 93, 107, 122, 132, 132, 138, 150, 154, 164, 197, 226]}, "(0, 0, ζ)": {"ζ = 0": [0, 0, 0, 51, 55, 99, 102, 103, 108, 114, 125, 133, 134, 151, 153, 161, 195, 219], "ζ = 1/8*": [-6, 12, 24, 52, 55, 96, 102, 104, 105, 118, 126, 134, 136, 147, 157, 162, 195, 216], "ζ = 1/4*": [4, 25, 46, 52, 55, 91, 98, 99, 111, 125, 129, 134, 139, 143, 159, 168, 196, 208], "ζ = 3/8*": [20, 37, 46, 54, 66, 84, 92, 95, 117, 131, 132, 135, 140, 142, 161, 176, 194, 198], "ζ = 1/2": [34, 36, 45, 50, 80, 82, 82, 94, 119, 132, 135, 135, 140, 143, 164, 179, 189, 195]}}, "density_of_states": {"bin_width_cm-1": 20, "percent_of_modes": [1, 6, 10, 5, 13, 14, 15, 17, 7, 10, 1, 0]}, "mean_frequency_cm-1": 115, "mean_frequency_by_element_cm-1": {"Sn": 117, "Te": 98, "Se": 130}, "debye_temperature_of_the_mean_frequency_K": 221, "widest_gap_cm-1": 0, "zero_point_energy_meV_per_atom": 21.4, "vibrational_free_energy_meV_per_atom": {"50 K": 20, "100 K": 13, "200 K": -15, "298 K": -54, "600 K": -219, "1000 K": -497}, "vibrational_entropy_J_per_K_mol_atoms": {"50 K": 7.6, "100 K": 18.5, "200 K": 33.6, "298 K": 43.2, "600 K": 60.3, "1000 K": 73.0}, "isochoric_heat_capacity_J_per_K_mol_atoms": {"50 K": 11.5, "100 K": 19.6, "200 K": 23.4, "298 K": 24.2, "600 K": 24.8, "1000 K": 24.9}, "isochoric_specific_heat_at_298_K_J_per_g_K": 0.223, "mean_on_site_force_constant_N_per_m": {"Sn": 117, "Te": 83, "Se": 88}, "rms_displacement_along_one_axis_at_298_K_Å": null, "rms_displacement_along_one_axis_at_0_K_Å": null, "rms_displacement_by_axis_at_298_K_Å": null}, "ground_state": {"method": "r²SCAN+rVV10", "program": "dft", "energy_above_hull_meV_per_atom": 40, "magnetic_order": "none"}, "notes_on_the_results": {"notes": ["No mode is imaginary at the wavevectors that were calculated. Between them the interpolation dips to 10i cm⁻¹ in a few modes, which is probably its own error. Calculated directly at q = (1/2, 0, −1/4), where it gave 8i, the lowest mode is 15 cm⁻¹.", "The zone's boundary is listed only where a wave doubles the cell. The softest mode there has 41% of its kinetic energy on Sn, 34% on Te and 24% on Se, and moves the atoms mostly along c.", "The spectrum has no gap wider than 6 cm⁻¹.", "The displacements are unsettled and may be far off, and the sums at 50 to 200 K are less sure than the rest, since they rest on the longest waves, which the interpolation makes too soft.", "It's calculated as a metal, without LO–TO splitting, so if the real crystal has a gap, the top of each band of modes may be too low.", "The dispersion's lines are in the reciprocal axes of the conventional cell, and run from Γ up to the wave that doubles the primitive cell. A point with * is interpolated, which is least sure for the lowest branches, and can make a real mode imaginary. On a superlattice under 10 Å across, a low mode with * can be off by half or more, as one was in our test of HfVGe. Here the interpolation may well make the lowest modes too soft.", "The remaining notes are on the crystal's structure and ground state.", "In r²SCAN+rVV10, a gap as narrow as this crystal's is often half the real one, or less.", "Spin–orbit coupling takes the ground state's density of states at the Fermi level from 0.00 to 0.06 per eV per atom."]}, "run_times": {"this_property": ["r²SCAN+rVV10 single point, 69 runs: from 12 s (6 atoms, 512 k-points) to 3.9 min (24 atoms, 150 k-points) on 16 vCPUs, summing to 81 min.", "phonopy, phonon spectrum and thermal properties from given force constants (6 atoms): 2 s on 4 vCPUs (AMD EPYC).", "phonopy, phonon density of states from given force constants (6 atoms): 2 s on 4 vCPUs (AMD EPYC).", "phonopy, phonon dispersion from given force constants (6 atoms): 1 s on 4 vCPUs (AMD EPYC).", "Together these used 22 vCPU-hours."]}}